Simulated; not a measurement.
{"formula": "GeSi3O8", "space_group": "P3_221", "property": "surface energy and band edges", "of": {"face": "(0 1 -1 1)", "termination": "Si, with 2 Si at 0.37 Å beneath it as cut"}, "method": {"name": "r²SCAN on a slab", "program": "dft"}, "notes": ["The cut parts a slightly buckled plane of atoms, and a face that ends in the whole plane can have very different values.", "The cut breaks 8.0 Si–O (1.62 Å) bonds per nm², for the two new faces together.", "The slab is bare and stoichiometric. A learned potential (PET-OMat) chose its cut and starting positions, from which r²SCAN relaxed it, with its middle held.", "The remaining notes are on the crystal's structure and ground state.", "The gap in r²SCAN is typically 20 to 30% too narrow, by our tests."], "caution": "Some of these results are doubtful; see the notes after them.", "structure": {"cell": {"a": 9.877, "c": 5.465}, "sites": [["Ge", "3a", 0.2359, 0, "2/3"], ["Si", "3a", 0.7296, 0, "2/3"], ["Si", "6c", 0.232, 0.5026, 0.6811], ["O", "6c", 0.0582, 0.8527, 0.5585], ["O", "6c", 0.0658, 0.3701, 0.5717], ["O", "6c", 0.1408, 0.7072, 0.2306], ["O", "6c", 0.2095, 0.6407, 0.7957]], "relaxed_in": "r²SCAN", "starting_structure": "an ordered model of a disordered alloy, made by putting other elements into a structure from the Materials Project or the Crystallography Open Database and relaxing it with the learned potential PET-OMat", "slab": {"atoms": 180, "thickness_A": 23.0, "surface_cell": {"a": 9.88, "b": 11.29, "gamma": 64.1}}}, "values": {"surface_energy_J_per_m2": null, "ionisation_energy_eV": null, "electron_affinity_eV": null}, "ground_state": {"method": "r²SCAN", "program": "dft", "energy_above_hull_meV_per_atom": 22, "magnetic_order": "none"}, "notes_on_the_results": {"notes": ["More than 3.5 Å below the face, neighbouring atoms move 0.5 Å against each other as the slab relaxes, so it may no longer be a piece of this crystal. So its figures are unreliable, and none is given as a value."], "on_the_method": {"known_error": "None applies, since it gives no value."}}, "run_times": {"this_property": ["The learned potential PET-OMat, first guess at the structure, which DFT may not use (36 atoms): 10 s on 4 vCPUs (AMD EPYC).", "The learned potential PET-OMat, screening and relaxations of candidate slabs, 4 runs: from 3.4 min (at most 128 atoms, 1 face) to 11 min (at most 200 atoms, 6 faces) on 16 vCPUs, summing to 32 min.", "r²SCAN relaxation in a fixed cell, 5 runs (cell with vacuum): from 29 s (72 atoms, 6 k-points, 6 steps) to 96 s (180 atoms, 4 k-points, 7 steps) on 16 vCPUs (AMD EPYC), summing to 5.3 min.", "r²SCAN single point, 6 runs (cell with vacuum): from 17 s (72 atoms, 6 k-points) to 1.8 min (180 atoms, 9 k-points) on 16 vCPUs (AMD EPYC), summing to 4.5 min.", "r²SCAN single point, 3 runs (36 atoms): from 23 s (36 k-points) to 49 s (54 k-points) on 4 vCPUs (AMD EPYC), summing to 1.7 min.", "r²SCAN single point with band energies, 2 runs (cell with vacuum): 2.0 min (108 atoms, 12 k-points, bands at 18 k-points) and 3.5 min (180 atoms, 9 k-points, bands at 10 k-points) on 16 vCPUs (AMD EPYC).", "r²SCAN single point with band energies, 2 runs (36 atoms, bands at 1 k-point): 16 s (18 k-points) and 17 s (16 k-points) on 4 vCPUs (AMD EPYC).", "HSE06 single point with band energies (36 atoms, 16 k-points, bands at 1 k-point): 39 s on 16 vCPUs (AMD EPYC).", "HSE06 single point (72 atoms, 6 k-points, cell with vacuum): 20 min on 16 vCPUs (AMD EPYC).", "Together these used 18 vCPU-hours.", "These runs were for 3 cuts of its faces together."]}}